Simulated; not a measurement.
{"fragment": "HCN", "formula": "CHN", "face": "TiN(100)", "about": "Part of a network of reactions for the thermal atomic layer deposition of TiN on itself. The slab was cut from the crystal at rev-vdW-DF2's lattice (a = 4.230 Å), and is 6.4 Å thick, with its lowest 50% of atoms held and N and Ti outermost. In rev-vdW-DF2 it had the lowest surface energy of 6 endings with the film's own formula, of 6 low-index faces that aren't polar, each in its smallest cell. In rev-vdW-DF2's tests of this slab with Cl, CO and an adatom, a finer k-mesh than the energies' moved an energy of adsorption by up to 0.03 eV (1.4%), a wider cell (where the site was the same) by 0.010 eV (0.5%), and more held layers by 0.12 eV (6.2%), where the percentages are of those energies' mean size. Its low work function can bring the program's warning of density in the vacuum, but 7.5 Å more vacuum moved the energies of NH₃, NH₂ and Br by under 0.001 eV (0.1% of their binding). Vibrations are taken on a rigid slab, so by the reduced mass the stretch of a bond to one of its N, other than H's, can be a quarter or more too low.", "method": "Plane-wave PAW DFT. rev-vdW-DF2 made the structures and vibrations, from starts that learned potentials proposed, and r²SCAN+rVV10, optB88-vdW and RPBE are single points on those structures. optB88-vdW is close kin to rev-vdW-DF2, so their agreement shows little, and RPBE has no dispersion, so it binds large fragments too weakly. A star marks what is adsorbed. Each fragment is alone in its cell on a clean face, where a film that grows is crowded and rough. Energies are electronic, with no zero-point energy unless they say so. The slab is Ti48N48, with its lowest 48 atoms held, in a cell of 1.07 nm² by 25 Å, with a dipole correction. Its k-mesh is 2×2 shifted for structures and 3×3 for energies, which are extrapolated from a Gaussian smearing of 0.2 eV. Each energy had a search for lower electronic states. rev-vdW-DF2's also tested for a magnet, and the other methods have spin only where it found one. Free molecules and solids were relaxed in rev-vdW-DF2 too, in cells and meshes of their own, and each method has one cutoff for them and the slab. Atoms count as bonded within 1.22 times the sum of their covalent radii plus 0.1 Å, and hollows of different stacking aren't told apart. Wavenumbers are with the slab held still, so by the reduced mass the stretch of a bond to one of its atoms is too low, by up to about half where that atom is much the lighter.", "search": "The learned potential PET-MAD relaxed 40 starts, which were made by docking it at random sites. It then tried 16 changes to the lowest. Another learned potential relaxed 96 more starts. DFT relaxed 2 of the proposed structures.", "known_errors": ["Against 9 binding energies of H, O and small molecules on Ru, Rh and Ir, derived from measurements, the mean absolute error was 0.33 eV (29% of the mean size) in rev-vdW-DF2, 0.49 (43%) in r²SCAN+rVV10, 0.33 (29%) in optB88-vdW and 0.29 (25%) in RPBE. In rev-vdW-DF2, all of them were too strong. RPBE's error is mostly that of NH₃ and two alkanes, which it binds too weakly or not at all. In rev-vdW-DF2, 7 differences between them of over 0.2 eV (0.61 on average) were 25% off, and 100% had the right sign. So rev-vdW-DF2 missed our pass mark (0.2 eV and 25%, with differences under 50% off and 85% right in sign). Trends between faces are barely tested. No measured case had a halogen, a precursor or a large ligand, or was on Mo or a compound.", "A random 75 early fragments were searched again, about three times as hard and from another seed. In rev-vdW-DF2 that found a state over 0.1 eV lower (3% of a mean formation energy) in 6 of them, by at most 0.8 eV. The larger ones among them had had about 50 to 65 starts on PET-MAD, where later ones have 112."], "adsorption_energy_eV": {"reaction": "HCN(g) → HCN*", "rev-vdW-DF2": -0.65, "r²SCAN+rVV10": -0.9, "optB88-vdW": -0.73, "RPBE": -0.07, "range": "0.83 eV, 141% of their mean size (0.25 eV without RPBE)", "signs": "agree"}, "formation_energy_eV": {"reaction": "CH4(g) + NH3(g) → HCN* + 3 H2(g)", "rev-vdW-DF2": 2.56, "r²SCAN+rVV10": 2.68, "optB88-vdW": 2.37, "RPBE": 3.13, "range": "0.76 eV, 28% of their mean size (0.31 eV without RPBE)", "signs": "agree"}, "desorption": {"about": "Whole, by detailed balance with an ideal gas, assuming that every collision sticks with no barrier, on 15 sites a nm². It may react sooner. The adsorbate's atoms vibrate harmonically on a rigid slab, with imaginary modes and those under 50 cm⁻¹ raised to that, which understates the entropy of what is loosely bound.", "°C": [200, 300, 400], "rev-vdW-DF2_zero_point_change_on_adsorbing_eV": 0.04, "free_energy_of_adsorption_at_10_Pa_eV": {"rev-vdW-DF2": [0.54, 0.79, 1.04], "r²SCAN+rVV10": [0.3, 0.54, 0.79], "optB88-vdW": [0.47, 0.72, 0.96]}, "log10_rate_constant_per_s": {"rev-vdW-DF2": [10.0, 11.1, 11.9], "r²SCAN+rVV10": [7.3, 8.9, 10.0], "optB88-vdW": [9.2, 10.5, 11.3], "range": [2.7, 2.2, 1.9]}, "unbound_at_this_structure_or_too_weakly_bound_for_a_rate_in": ["RPBE"]}, "in_rev-vdW-DF2": {"bonded": "C to 1 Ti; N to 2 Ti", "bonds_to_the_slab_Å": {"C1–Ti(s)": [2.17], "N3–Ti(s)": [2.07, 2.32]}, "own_bonds_Å": {"C1–H2": 1.1, "C1–N3": 1.25}, "bader_charge_e": -0.81, "bader_charges_e": {"C1": 0.39, "H2": 0.06, "N3": -1.26}, "work_function_eV": {"clean": 3.17, "with_it": 3.42}, "d_band_centre_of_the_bonded_atoms_when_clean_eV": 0.79, "largest_move_of_a_slab_atom_Å": 0.34, "wavenumbers_cm-1": "154 191 318 358 425 647 977 1609 2913", "poses_and_their_eV_above_it_on_the_structures_mesh": [["N to 1 Ti", -0.07], ["C to 1 Ti; N to 2 Ti", 0.0]], "structure_Å": "C1 0.00 0.00 2.27; H2 0.14 0.21 3.34; N3 -0.64 -0.96 1.79; Ti(s) 0.29 0.43 0.16; Ti(s) -1.26 -1.90 0.05"}, "run_times": ["a search for a fragment's poses with the learned potential PET-MAD (99 atoms): 119 s on 16 vCPUs (Intel Xeon).", "relaxations with a learned potential, and not DFT (99 atoms): 15 s on one shared H100.", "rev-vdW-DF2 relaxation of a slab, 3 runs (96 to 99 atoms): 72 to 81 s each on 16 vCPUs (AMD EPYC, Intel Xeon).", "rev-vdW-DF2 single point on a slab, with a search for lower electronic states, 4 runs (96 to 99 atoms): 53 to 459 s each on 16 vCPUs (AMD EPYC, Intel Xeon).", "r²SCAN+rVV10 single point on a slab, with a search for lower electronic states, 2 runs (96 to 99 atoms): 141 to 173 s each on 16 vCPUs (AMD EPYC).", "optB88-vdW single point on a slab, with a search for lower electronic states, 2 runs (96 to 99 atoms): 53 to 124 s each on 16 vCPUs (AMD EPYC).", "RPBE single point on a slab, with a search for lower electronic states, 2 runs (96 to 99 atoms): 46 to 125 s each on 16 vCPUs (AMD EPYC, Intel Xeon).", "rev-vdW-DF2 force constants of an adsorbate by finite differences in the DFT code (99 atoms): 247 s on 16 vCPUs (AMD EPYC)."]}